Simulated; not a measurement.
{"formula": "BaFeAgP", "space_group": "P4/nmm", "property": "electric field gradients and quadrupole couplings", "method": {"name": "r²SCAN", "program": "dft", "known_error": "In our tests on 74 crystals, none a known magnet or with a U, 83 quadrupole couplings lay typically 10% from the measured ones, but small ones can be far off, and in four salts with nearly degenerate d orbitals Fe's Mössbauer splittings were mostly 1.6 to 3 times too large."}, "notes": ["The gradients are for atoms at rest. Vzz is the tensor's principal value of largest size. A coupling is the size of eQVzz/h, for the isotope's tabulated quadrupole moment Q (Stone, IAEA, INDC(NDS)-0833, 2021).", "The gradients are those of the magnetic state, whose order, uneven filling of the orbitals or slight distortion can give a site a gradient or an asymmetry that the structure's symmetry forbids. Where it makes a site's atoms differ, the largest is given. An NQR line leaves out the hyperfine field of that order, which would split it.", "The remaining notes are on the crystal's structure and ground state.", "r²SCAN puts the magnetic metals Cr, Fe and Co too low in energy beside many of their compounds, so one that has been made can seem unstable, most of all where that element is among its competing phases.", "In square sheets of Fe in tetrahedra, r²SCAN gives moments that are too large, and often a gap. Real crystals with such sheets are mostly metals, with smaller moments or, as in FeSe and LiFeAs, no magnetic order.", "r²SCAN can give a metal moments that are too large, or that the real one lacks, and can choose the wrong order."], "caution": "Some of these results are doubtful; see the notes after them.", "structure": {"origin_choice": 2, "cell": {"a": 3.916, "c": 11.804}, "sites": [["Ba", "2c", 0.25, 0.25, 0.2526], ["Fe", "2a", 0.75, 0.25, 0], ["Ag", "2b", 0.75, 0.25, 0.5], ["P", "2c", 0.25, 0.25, 0.8945]], "relaxed_in": "r²SCAN", "starting_structure": "a calculated one from the Alexandria database"}, "values": {"sites": {"Ba": {"Vzz_1e21_V_per_m2": -12.1, "asymmetry": 0.03, "Vzz_axis": "along c", "isotope": "137Ba", "quadrupole_coupling_size_MHz": 69.0, "highest_NQR_line_MHz": 34.5}, "Fe": {"Vzz_1e21_V_per_m2": 0.64, "asymmetry": 0.41}, "Ag": {"Vzz_1e21_V_per_m2": 14.4, "asymmetry": 0.01}, "P": {"Vzz_1e21_V_per_m2": 0.38, "asymmetry": 0.64}}}, "ground_state": {"method": "r²SCAN", "program": "dft", "energy_above_hull_meV_per_atom": 103, "magnetic_order": "antiferromagnetic"}, "notes_on_the_results": {"notes": ["At Fe, Ag and P, a coarser mesh of k-points may change the gradient by up to a quarter, or by 0.04 × 10²¹ V/m² where it is small.", "The remaining notes are on the crystal's structure and ground state.", "In its magnetic order, a distortion strains the crystal by up to 0.9%, which is averaged out in the structure that is given."]}, "run_times": {"this_property": ["r²SCAN single point with electric field gradients, 2 runs (16 atoms, spin-polarised): 56 s (243 k-points) and 1.8 min (512 k-points) on 16 vCPUs (AMD EPYC)."]}}